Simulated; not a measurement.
{"film": "amorphous InGaZnO₄ of low density (4.75 g/cm³)", "defect": "an oxygen vacancy", "method": "Plane-wave PAW DFT in VASP 6.6.1, with the potentials In_d, Ga_d_GW, Zn, O and H, at 450 eV, in a periodic amorphous cell of about 72 metal atoms, made self-consistent at the one k-point (¼, ¼, ¼). Each run begins with a rough one in PBEsol, which in a charged cell gives a BRMIX warning, as it starts from neutral atoms. Every run is a single point at a structure that r²SCAN relaxed in our DFT code, in a cell that a learned potential had quenched. A defect's structure is a minimum from a search about one site. It needn't be the lowest there, nor its charge the stable one. The cell has one defect for about 100 O, and a uniform background cancels any charge. Its O are matched to the perfect film's by the least movement, which also names any vacant site, and a distance from the defect is from the nearest of that site and its H. r²SCAN and LAK are meta-GGAs, and HSE06 is a screened hybrid. A quadrupole coupling, as NMR sees it, is C_Q = eQV_zz/h, where V_zz is the largest principal value in size of the electric field gradient at the nucleus, with the atoms at rest and no spin. η is that tensor's asymmetry, from 0 to 1, and near 1 the sign of C_Q means little. Q is 2.85783 for ²H, −25.58 for ¹⁷O, 772 for ¹¹⁵In, 107 for ⁷¹Ga and 122 for ⁶⁷Zn, in mb (Pyykkö, Mol. Phys. 116, 1328, 2018), the last good to 8%. The cores are frozen, so their polarisation is left out. The atoms described are any H, any hydroxyl's O, the nearest metal to any H on metal and, where electrons are trapped, the nearby metal or pair of metals whose spheres gain most s electrons in r²SCAN. Beside an H, those must also match the metals that hold the electrons in our DFT code. If that leaves no O or no metal, the most changed one is added, which is that within 4 Å whose 1s level the defect moves most, up or down. In, Ga and Zn count as bonded to O within 2.65, 2.35 and 2.5 Å, and to H within 2.45, 2.2 and 2.25, and H to O within 1.3.", "film's_making": "The film is modelled by 8 cubic, periodic and stoichiometric cells of 168 atoms, with no surface and no hydrogen of their own. A learned potential cooled each from a melt, at 10 K/ps from 1,900 to 700 K, in a swollen box that it then released, which left it less dense, with wider voids. r²SCAN relaxed the cells to zero pressure, though a cube keeps a shear stress of about 1 GPa, and aged them: it put a vacancy (neutral, and +2) or a proton at each O, or a hydride beside each metal atom, relaxed, undid that and relaxed again, and kept any form that was over 0.04 eV lower with no O–O or metal–metal bond. A wider search can still find lower ones. A sputtered or ALD film isn't made so, and its structure may differ.", "known_errors": "Against PySCF's r²SCAN with all electrons in 11 small molecules, the gradients at In, Ga and Zn were on average 10 to 12% too small with the usual potentials, and 2 to 4% with semicore ones, which free the next s and p shells. With either they were about 4% too small at O, and 3% too large at H. In four cells of amorphous InGaZnO₄, semicore potentials raised In's by 10%, Ga's by 9% and Zn's by 4%. No value here is corrected for that. In five defects' cells with the usual potentials, a cutoff of 600 eV or four k-points moved an element's in r²SCAN by under 1% on average. No larger cell was tried, and no second code has repeated a film.", "lab_check": "Against seven measured couplings of Zn, Ga and O in crystalline oxides and hydroxides, r²SCAN's median miss was 20%, which misses our bar of 15%, LAK's 20% and HSE06's 18%. r²SCAN's were 20 to 26% too small at three Ga, 43% at the one Zn, and up to 17% too large at three O. With semicore potentials, which we tried afterwards, its median miss was 18%. We found none at In or H, or in a film.", "series": "Quadrupole couplings: oxygen vacancies in amorphous InGaZnO₄ of low density (4.75 g/cm³)", "cell": {"name": "cell 8, site 99", "atoms_with_no_defect": "In24 Ga24 Zn24 O96", "side_Å": 13.98, "film's_density_g/cm³": 4.75}, "charge": "0", "metals_about_the_vacant_site_in_the_perfect_film": "In2GaZn", "atoms_within_4_Å_of_the_defect_or_described_below,_by_their_numbers_in_this_cell,_xyz_in_Å": "the vacant site: 0.00 0.00 0.00; O 84: 0.21 0.31 1.72; Ga 42: -1.61 0.49 1.02; O 166: -2.32 -0.09 -0.65; Zn 50: -0.92 -0.46 -2.27; O 147: 0.30 2.52 -0.72; In 6: 1.84 -1.38 -1.30; O 131: -0.28 -2.13 -1.56; In 16: 0.96 2.35 1.34; O 132: 1.10 -0.02 -2.77; O 165: 3.02 0.05 -0.32; O 78: -1.71 2.30 1.20; Zn 57: 1.20 1.93 -2.35; O 144: 2.12 -2.48 0.46; O 160: -2.51 -0.55 2.27; Ga 38: 0.37 -0.23 3.50; Ga 28: -1.29 3.40 -0.19; Ga 47: -1.15 -3.48 -0.50; O 125: -0.68 -3.51 1.23; O 77: -1.70 0.91 -3.29; Zn 61: -1.66 -2.48 2.52; O 127: 0.02 -2.01 3.43", "about_this_form": ["The perfect film here is a lower form of the cell, to which the search for this defect led."], "nuclei": [{"nucleus": "¹⁷O of atom 78", "is": "the most changed O within 4 Å", "neighbours_(and_how_many_O_each_metal_has)": "Ga at 1.82 Å (4 O), Ga at 1.83 Å (4 O)", "from_the_defect_Å": 3.11, "in_the_perfect_film": "Ga at 1.83 Å (4 O), Ga at 1.87 Å (4 O), In at 2.36 Å (6 O)", "moved_from_there_Å": 0.54, "in_the_perfect_film_in_r²SCAN": {"C_Q_MHz": -4.89, "η": 0.58}, "C_Q_MHz": {"r²SCAN": -5.73, "LAK": -5.45, "HSE06": -5.91}, "η": {"r²SCAN": 0.56, "LAK": 0.55, "HSE06": 0.55}}, {"nucleus": "¹¹⁵In of atom 16", "is": "a metal with a share of the trapped electrons", "neighbours": "O at 2.17, 2.20 and 2.20 Å; nearest metal Zn at 2.54 Å", "from_the_defect_Å": 2.87, "in_the_perfect_film": "O at 2.10, 2.13, 2.17, 2.19, 2.36 and 2.43 Å; nearest metal Ga at 2.96 Å", "moved_from_there_Å": 0.89, "s_electrons_gained_in_r²SCAN": 0.2, "in_the_perfect_film_in_r²SCAN": {"C_Q_MHz": 250, "η": 0.15}, "C_Q_MHz": {"r²SCAN": -296, "LAK": -300, "HSE06": -317}, "η": {"r²SCAN": 0.76, "LAK": 0.73, "HSE06": 0.74}}], "other_atoms_within_4_Å": {"columns": "the atom (and its neighbours), its distance from the defect in Å, C_Q in MHz in the perfect film in r²SCAN, the same here in r²SCAN, LAK and HSE06, and η here in r²SCAN", "rows": ["O 84 (InGa2, was InGaZn) 1.76 6.27 5.50 5.21 5.67 0.91", "Ga 42 (4 O) 1.97 14.2 21.0 20.8 21.4 0.63", "O 166 (In2GaZn) 2.41 3.16 -3.19 -3.06 -3.30 0.58", "Zn 50 (4 O, was 5 O) 2.49 -31.1 39.3 40.0 -40.5 0.97", "O 147 (InGaZn) 2.64 4.84 5.21 4.87 5.43 0.55", "In 6 (5 O, was 6 O) 2.64 214 268 264 282 0.21", "O 131 (InGaZn2) 2.65 -2.44 -2.43 -2.21 -2.55 0.85", "O 132 (In2Zn2) 2.98 2.71 -2.55 -2.44 -2.75 0.94", "O 165 (In2Ga, was In3Ga) 3.04 3.20 5.40 4.89 5.69 0.30", "Zn 57 (4 O) 3.26 -20.4 21.7 22.1 22.1 0.55", "O 144 (In3) 3.29 5.76 5.58 5.09 5.88 0.80", "O 160 (Ga2Zn) 3.43 5.18 4.35 4.10 4.48 0.18", "Ga 38 (4 O) 3.53 -20.0 16.8 16.7 17.5 0.40", "Ga 28 (4 O) 3.65 21.0 20.0 19.7 20.7 0.97", "Ga 47 (4 O) 3.70 17.2 20.4 20.3 21.3 0.43", "O 125 (InGaZn) 3.79 5.53 5.39 4.93 5.60 0.18", "O 77 (In2Zn) 3.81 4.87 4.89 4.46 5.16 0.83", "Zn 61 (4 O) 3.91 23.4 23.0 23.2 23.2 0.88", "O 127 (Ga2Zn) 3.98 5.06 5.26 4.88 5.46 0.59"]}, "run_times": ["r²SCAN ground state, with core levels and field gradients, in VASP, 2 runs (167 to 168 atoms): 1,018 to 1,246 s each on 16 vCPUs (AMD EPYC).", "LAK ground state, with core levels and field gradients, in VASP (167 atoms): 1,460 s on 16 vCPUs (Intel Xeon).", "HSE06 ground state, with core levels and field gradients, in VASP (167 atoms): 4,031 s on 16 vCPUs (AMD EPYC)."]}